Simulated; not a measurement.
{"formula": "LiHgI3", "space_group": "Cmc2_1", "property": "refractive index and optical absorption", "method": {"name": "r²SCAN+rVV10 by independent particles, moved to HSE06's gap, without excitons, local fields, phonons or spin–orbit coupling", "program": "dft", "known_error": "In our tests on 54 crystals with direct gaps over 1.2 eV, it missed the refractive index measured below the gap by 3% on average, while Abbe numbers were about a quarter too high, and absorption near the edge was often only half the measured."}, "notes": ["Local fields would lower the index and the absorption most for light polarised perpendicular to its layers. In our tests on four layered semiconductors, that index less the one within the layers was 0.2 to 0.6 too high, so a large birefringence may be half the real one, and a small one many times too small or of the wrong sign. If p, d or f levels of Hg and I form a band edge, spin–orbit coupling mixes them, which can shrink the spread between polarisations.", "The onsets share the error of HSE06's gap. In our tests on 150 semiconductors to which it gave 1 to 4 eV, HSE06 missed the measured gap by 0.3 eV on average, and was up to about 1 eV too narrow in ionic ones.", "The remaining notes are on the crystal's structure and ground state.", "The gap of a halide in r²SCAN+rVV10 is typically 25 to 35% too narrow, by our tests.", "With spin–orbit coupling a gap in r²SCAN+rVV10 is usually too narrow, so it needn't be nearer the real one than the gap without."], "caution": "Some of these results are doubtful; see the notes after them.", "structure": {"cell": {"a": 4.386, "b": 21.93, "c": 7.218}, "sites": [["Li", "4a", 0, 0.1688, 0], ["Hg", "4a", 0, 0.3756, 0.0552], ["I", "4a", 0, 0.0602, 0.731], ["I", "4a", 0, 0.2685, 0.2682], ["I", "4a", 0, 0.3967, 0.684]], "relaxed_in": "r²SCAN+rVV10", "starting_structure": "a calculated one from the Alexandria database"}, "values": {"refractive_index_at_long_wavelengths": 2.22, "electronic_permittivity": 4.93, "refractive_index_at_589_nm": 2.38, "refractive_index_at_589_nm_by_polarisation": {"along a": 2.31, "along b": 2.32, "along c": 2.52}, "birefringence_at_long_wavelengths": 0.166, "birefringence_at_589_nm": 0.209, "abbe_number": null, "onset_of_direct_absorption_at_1_per_μm_eV": 2.75, "onset_above_band_gap_eV": 0.03, "onset_of_direct_absorption_at_10_per_μm_eV": 3.22, "direct_absorption_at_589_nm_per_μm": 0, "efficiency_of_an_ideal_solar_cell_0.5_μm_thick_by_direct_absorption_percent": 7.9}, "ground_state": {"method": "r²SCAN+rVV10", "program": "dft", "energy_above_hull_meV_per_atom": 4, "magnetic_order": "none"}, "notes_on_the_results": {"notes": ["Every transition is moved up by 0.59 eV, which makes the least direct gap 2.71 eV, as in HSE06. That is also its band gap.", "The transition across r²SCAN+rVV10's least direct gap, at Γ, is allowed: its Kane energy 2|p|²/m is 2.71 eV, as a mean over polarisations (4.4 along a, 3.7 along b and 0.00 along c). That is summed over the 2 transitions within about 0.03 eV of the lowest. Another strong transition lies only 0.09 eV higher, and isn't counted.", "Some polarisation reaches 1 per μm at 2.72 eV, and at 2.81 eV all of them do, a spread of 0.08 eV. By axis, it is first reached at 2.74 eV along a, 2.72 eV along b and 2.81 eV along c.", "Up to 10 eV, the mean ε₂, smoothed by 0.1 eV, has peaks of 6.2 at 3.9 eV and 8.6 at 7.7 eV.", "The mean index rises by 0.1784 from 656 to 486 nm, for an Abbe number of 7.8, which doesn't count, since the crystal absorbs at or near those wavelengths.", "Sunlight (AM1.5G) offers 3.9 mA/cm² above the band gap of 2.71 eV, of which a film 500 nm thick on a mirror, with no reflection at its front, absorbs 3.6. With only the radiative loss of a perfect absorber with that gap, a film's efficiency would be 7.9%.", "Spin–orbit coupling, which is left out, narrows the least direct gap by 0.34 eV, and may move the onsets by as much. A solar cell's efficiency could be far from this one."]}, "run_times": {"this_property": ["HSE06 single point with band energies (10 atoms, 36 k-points, bands at 3 k-points): 24 s on 16 vCPUs (AMD EPYC).", "r²SCAN+rVV10 single point with independent-particle optics (10 atoms, 60 k-points, 30-point k-mesh for the optics, 134 bands, k·p interpolation between the k-points): 44 s on 4 vCPUs (AMD EPYC).", "r²SCAN+rVV10 single point with independent-particle optics (10 atoms, 60 k-points, 1 k-point for the optics, 21 empty bands): 31 s on 4 vCPUs (AMD EPYC).", "Together these used 11 vCPU-minutes."]}}